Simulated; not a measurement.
{"formula": "CsPaCl5", "space_group": "C2/c", "property": "magnetic ordering temperature, exchange couplings and magnons", "method": {"name": "r²SCAN+rVV10 fit to collinear orders' energies, with a classical Monte Carlo", "program": "The DFT code and UppASD 6.0.2", "known_error": "Our tests had too few crystals with such spins to give its error."}, "notes": ["These values belong to the calculated collinear order, which may well not be the real one, and another order would have others.", "The couplings are from the energies of collinear orders, with the relaxed crystal held. 14 runs were made, in cells of up to 28 atoms. The k-meshes have 12 to 24 points.", "The Curie–Weiss temperature is much rougher than an ordering temperature, and can have the wrong sign where couplings compete.", "With the same couplings, quantum spins S would have mean-field and Curie–Weiss temperatures (S + 1)/S times as large as these classical ones.", "The remaining notes are on the crystal's structure and ground state.", "Few compounds of Pa have been made, so a missing competing phase is likelier than usual.", "A partly filled 5f shell has several states in r²SCAN, and a calculation can end in one that is up to 0.1 eV per atom above the lowest, with another gap and another ranking of the magnetic orders.", "r²SCAN puts the filled 5f levels of protactinium too high and the empty ones too low, so the real gap may be much wider than r²SCAN's, as it was by 1.5 to 2 eV in our tests of three dioxides.", "With spin–orbit coupling a gap in r²SCAN+rVV10 is usually too narrow, so it needn't be nearer the real one than the gap without.", "r²SCAN+rVV10 can choose the wrong magnetic order, or give one to a crystal that really has none."], "caution": "Some of these results are doubtful; see the notes after them.", "values": {"neel_temperature_K": null}, "structure": {"cell": {"a": 12.01, "b": 7.523, "c": 11.185, "beta": 115.84}, "sites": [["Cs", "4e", 0, 0.503, 0.25], ["Pa", "4a", 0, 0, 0], ["Cl", "4e", 0, 0.0191, 0.25], ["Cl", "8f", 0.1376, 0.2839, 0.0576], ["Cl", "8f", 0.1865, 0.213, 0.6059]], "relaxed_in": "r²SCAN+rVV10", "starting_structure": "a calculated one from the Alexandria database"}, "ground_state": {"method": "r²SCAN+rVV10", "program": "dft", "energy_above_hull_meV_per_atom": 69, "magnetic_order": "antiferromagnetic", "kind_of_order_is_decided_in_this_method": false}, "notes_on_the_results": {"notes": ["Because of the f moments of Pa, none of the figures below is given as a value.", "They are fitted to E = −Σ J e·e over pairs of unit vectors, so a positive J favours parallel spins. There are 6 couplings, out to 9.4 Å, which take in those of longer bonds. Of the couplings, 2 are too small to tell from none, and taken as none. The fit misses the energies by 0.01 meV per spin, where those energies span 0.51 meV per spin. The spins are Pa 1.0 μB, by the orders' net moments. Spin–orbit coupling is left out, and the functional describes the f moments of Pa badly, so what follows may be far from the truth.", "The chief couplings in meV, each with the first atom's number of such neighbours and how their spins lie: Pa–Pa −0.21 (2 at 5.59 Å, opposed), +0.03 (2 at 7.09 Å, parallel), +0.02 (4 at 7.23 Å, opposed), −0.01 (2 at 7.52 Å, parallel).", "All of one atom's couplings add up to: Pa +0.40 meV. In such a sum each counts as positive where it favours this order. In the model, parallel spins lie 0.36 meV per spin above this order, with the structure held.", "Cooled in UppASD, the model ends in a spiral or canted state, 0.03 meV per spin below this order. That gain is 12.6% of the cooled state's energy. In that state the Pa–Pa pairs at 7.09 Å that are parallel in this order have a mean cosine of +0.14, and the Pa–Pa pairs at 7.23 Å that are opposed in this order have a mean cosine of 0.00.", "In a classical Monte Carlo (UppASD) the cooled state orders at 0.46 K, against 1.8 K in mean field. That state isn't the collinear order that was calculated. The Curie–Weiss temperature is −1.2 K for these classical spins.", "The remaining notes are on the crystal's structure and ground state.", "The crystal's relaxation moved far from the starting structure.", "The ground state's moments on protactinium are the spins alone, without the orbital moments that spin–orbit coupling brings. The real moments on protactinium, and their order, may be quite different, or they may vanish.", "The magnetic order is undecided, since the lowest states are too close to rank with confidence.", "The gap depends on the order: in r²SCAN+rVV10 and on the same k-points, another state, with a net moment of 1.0 μB per formula unit, has a gap that is 0.14 eV narrower."]}, "run_times": {"this_property": ["r²SCAN+rVV10 single point, 13 runs (spin-polarised): from 12 s (14 atoms, 24 k-points) to 33 s (28 atoms, 12 k-points) on 16 vCPUs (Intel Xeon), summing to 5.2 min.", "r²SCAN+rVV10 single point (14 atoms, 24 k-points, spin-polarised): 32 s on 4 vCPUs (Intel Xeon).", "UppASD, classical Heisenberg Monte Carlo temperature scan with the model's ground state (2 spins and 10 couplings per cell, supercells of some thousands of spins): 34 s on 16 vCPUs (AMD EPYC).", "Together these used 94 vCPU-minutes."]}}